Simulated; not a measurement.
{"formula": "Ba3Ru2IrO9", "space_group": "R-3m", "property": "electric field gradients and quadrupole couplings", "method": {"name": "r²SCAN", "program": "dft", "known_error": "These runs use the DFT code's usual PAW data, as the ground state did."}, "notes": ["The gradients are for atoms at rest. Vzz is the tensor's principal value of largest size. A coupling is the size of eQVzz/h, for the isotope's tabulated quadrupole moment Q (Stone, IAEA, INDC(NDS)-0833, 2021). A site's number counts its element's sites in the structure's order.", "Spin–orbit coupling is left out, which can move the gradients at and beside Ir. In our tests it moved some heavy elements' by next to nothing, and Bi's in Bi₂Se₃ by over half.", "The gradients are those of the magnetic state, whose order, uneven filling of the orbitals or slight distortion can give a site a gradient or an asymmetry that the structure's symmetry forbids. Where it makes a site's atoms differ, the largest is given. An NQR line leaves out the hyperfine field of that order, which would split it.", "The gradient at Ru depends on how its open d shell is filled, which spin–orbit coupling, left out here, can change. In our tests on four salts of Fe with nearly degenerate d orbitals, the splittings were mostly 1.6 to 3 times too large.", "The remaining notes are on the crystal's structure and ground state.", "Without a U, r²SCAN can turn an insulating oxide or halide with moments into a metal.", "The magnetic orders were compared without spin–orbit coupling, which is strong on Ru, and can change which is lowest.", "r²SCAN can give a metal moments that are too large, or that the real one lacks, and can choose the wrong order."], "caution": "Some of these results are doubtful; see the notes after them.", "structure": {"cell": {"a": 5.766, "c": 21.775}, "sites": [["Ba", "3a", 0, 0, 0], ["Ba", "6c", 0, 0, 0.2185], ["Ru", "6c", 0, 0, 0.383], ["Ir", "3b", 0, 0, 0.5], ["O", "9e", 0.5, 0, 0], ["O", "18h", 0.1564, 0.8436, 0.5593]], "relaxed_in": "r²SCAN", "starting_structure": "a calculated one, made by putting other elements into a structure from the Materials Project or the Crystallography Open Database and relaxing it with the learned potential PET-OMat"}, "values": {"sites": {"Ba1": {"Vzz_1e21_V_per_m2": 3.9, "asymmetry": 0.0, "isotope": "137Ba", "quadrupole_coupling_size_MHz": 22.3, "highest_NQR_line_MHz": 11.1}, "Ba2": {"Vzz_1e21_V_per_m2": 5.99, "asymmetry": 0.0, "isotope": "137Ba", "quadrupole_coupling_size_MHz": 34.2, "highest_NQR_line_MHz": 17.1}, "Ru": {"Vzz_1e21_V_per_m2": 1.13, "asymmetry": 0.0, "isotope": "101Ru", "quadrupole_coupling_size_MHz": 12.6, "highest_NQR_line_MHz": 3.77}, "Ir": {"Vzz_1e21_V_per_m2": 20.4, "asymmetry": 0.0, "Vzz_axis": "along c", "isotope": "191Ir", "quadrupole_coupling_size_MHz": 402, "highest_NQR_line_MHz": 201}, "O1": {"Vzz_1e21_V_per_m2": 9.04, "asymmetry": 0.25, "isotope": "17O", "quadrupole_coupling_size_MHz": 5.6, "highest_NQR_line_MHz": 1.66}, "O2": {"Vzz_1e21_V_per_m2": -8.81, "asymmetry": 0.19, "isotope": "17O", "quadrupole_coupling_size_MHz": 5.45, "highest_NQR_line_MHz": 1.62}}}, "ground_state": {"method": "r²SCAN", "program": "dft", "energy_above_hull_meV_per_atom": 0, "magnetic_order": "antiferromagnetic"}, "notes_on_the_results": {"notes": ["By Löwdin's projections in the DFT code, Ir's d orbitals hold 7.15 electrons, and dxy + dx²−y² − (dxz + dyz)/2 − dz² is +0.41, with z along the axis of Vzz. These counts move charge from anions to cations, so they compare only between sites with like neighbours, and to about 0.03 electron. A positive imbalance makes Vzz more positive, but uneven p orbitals, which aren't counted, often outweigh it.", "The gradient at Ir is less sure than the known error says.", "At Ba1, Ba2, Ru, O1 and O2, a coarser mesh of k-points may change the gradient by up to a quarter, or by 0.04 × 10²¹ V/m² where it is small.", "The remaining notes are on the crystal's structure and ground state.", "The Ru ions lie on a symmetry axis and, by a rough count from the net moment, may have their d level partly filled, and no run started from a Jahn–Teller distortion that alternates from ion to ion. So r²SCAN could have missed a gap that needs such a distortion, or an order of the orbitals or charges."]}, "run_times": {"this_property": ["r²SCAN single point with electric field gradients (30 atoms, 338 k-points, spin-polarised): 61 s on 16 vCPUs (Intel Xeon).", "r²SCAN single point with electric field gradients on a coarser k-mesh as a check (30 atoms, 147 k-points, spin-polarised): 3.2 min on 4 vCPUs (Intel Xeon).", "r²SCAN single point (30 atoms, 392 k-points, spin-polarised): 95 s on 16 vCPUs (AMD EPYC).", "Together these used 54 vCPU-minutes."]}}